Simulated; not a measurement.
{"formula": "Ag7TaS6", "space_group": "Pc", "property": "relaxed structure and formation energy", "method": {"name": "r²SCAN", "program": "dft", "known_error": "On compounds other than oxides and halides in our tests, it missed measured formation enthalpies by 0.06 eV per atom and volumes by 1.6% on average. Its competing phases and elements may have used any of our builds. Put on one zero, their energies agreed within 0.13 meV per atom in nine of ten, but about one magnetic run in fifty ended in another state."}, "notes": ["The values with spin–orbit coupling rest on a further run, with no atom moved. All the others leave it out.", "The hull is built from a list of measured and predicted phases of these elements, in the same method. Most of those were relaxed by a learned potential and then loosely by DFT, which in a few left the potential's cell as it was.", "In our tests the cohesive energies of 22 transition metals missed by 0.4 eV per atom on average, and a compound carries its elements' errors in proportion.", "A label such as Ag1 counts that element's sites, in the structure's order.", "The formation energy is relative to fcc Ag, bcc Ta and orthorhombic S₈.", "r²SCAN puts Cu's and Ag's filled d levels too high, so such a compound's gap is typically 0.6 to 1.1 eV too narrow, and can close."], "caution": "Some of these results are doubtful; see the notes after them.", "values": {"formation_energy_eV_per_atom": -0.375, "energy_above_hull_meV_per_atom": 8, "cohesive_energy_eV_per_atom": 3.64, "band_gap_eV": 1.1, "gap_is_direct": true, "least_direct_gap_eV": 1.1, "density_g_per_cm3": 6.26, "volume_Å3_per_atom": 21.39, "magnetic_order": "none", "formation_energy_with_spin_orbit_eV_per_atom": -0.372, "band_gap_with_spin_orbit_eV": 1.09, "least_direct_gap_with_spin_orbit_eV": 1.1, "dimensions_of_bonding": 3, "is_polar": true, "nearest_neighbours_Å": {"Ta–S": 2.29, "Ag–S": 2.44}, "neighbours": {"Ag1": "3 S (1 at 2.47, 1 at 2.53 and 1 at 2.65 Å) and 3 Ag (1 at 2.83, 1 at 2.93 and 1 at 3.08 Å)", "Ag2": "4 S at 2.58 to 2.67 Å and 4 Ag at 3.01 to 3.29 Å", "Ag3": "3 S (1 at 2.47, 1 at 2.57 and 1 at 2.59 Å), 4 Ag at 2.99 to 3.29 Å and 1 Ta at 3.04 Å", "Ag4": "4 S at 2.53 to 2.81 Å and 2 Ag at 2.91 and 3.05 Å [AgS₄, with angles of 84 to 134°]", "Ag5": "3 S (1 at 2.50, 1 at 2.56 and 1 at 2.65 Å), 4 Ag at 2.91 to 3.01 Å and 1 Ta at 3.37 Å", "Ag6": "3 S (1 at 2.50, 1 at 2.51 and 1 at 2.81 Å, the nearest two 132° apart), 4 Ag at 2.99 to 3.27 Å and 1 Ta at 3.34 Å [1 more S at 3.35 Å]", "Ag7": "3 S (1 at 2.44, 1 at 2.48 and 1 at 2.75 Å) and 2 Ag at 2.83 and 3.09 Å [AgS₃, flat, with angles of 96, 104 and 159°]", "Ta": "4 S (2 at 2.29 and 2 at 2.31 Å) and 3 Ag (1 at 3.04, 1 at 3.34 and 1 at 3.37 Å) [TaS₄ tetrahedron, angles 104 to 116°]", "S1, S2, S3 and S5": "1 Ta at 2.29 to 2.31 Å and 3 Ag at 2.47 to 2.81 Å", "S4": "6 Ag at 2.48 to 2.81 Å", "S6": "5 Ag at 2.44 to 2.62 Å"}, "lowest_mixture_of_other_formulas": [{"formula": "Ag3TaS4", "space_group": "P-43m", "share_of_atoms": 0.571, "formation_energy_eV_per_atom": -0.575, "structure_is_by_analogy": true}, {"formula": "Ag2S", "space_group": "Cmcm", "share_of_atoms": 0.429, "formation_energy_eV_per_atom": -0.125, "structure_is_from": "the Materials Project"}], "energy_above_that_mixture_meV_per_atom": 8}, "measured": ["Measured at an unlisted temperature: a = 7.453 Å, b = 7.403 Å, c = 12.902 Å and β = 125.22° (Solid State Ionics 86, 217, 1996; COD 1509969). The relaxed volume is 3.0% larger. In the measured cell, the relaxed fractional coordinates put the farthest atom 0.45 Å from its measured place. One Ag atom's 5 nearest S in the measured crystal lie at a mean of 2.82 Å, and in the relaxed one the same atoms lie at a mean of 2.99 Å. One Ta atom's 4 nearest S in the measured crystal lie at a mean of 2.37 Å, and in the relaxed one the same atoms lie at a mean of 2.30 Å. Either the calculation or the measurement may be at fault, since published coordinates are often much less sure than the cell.", "Measured: volume 20.77 Å³/atom (diffraction)."], "structure": {"cell": {"a": 7.75, "b": 7.264, "c": 13.249, "beta": 126.58}, "sites": [["Ag", "2a", 0, 0.0147, 0], ["Ag", "2a", 0.0302, 0.4277, 0.9606], ["Ag", "2a", 0.2802, 0.4695, 0.7588], ["Ag", "2a", 0.4436, 0.1406, 0.9361], ["Ag", "2a", 0.6183, 0.2134, 0.7972], ["Ag", "2a", 0.8293, 0.344, 0.5662], ["Ag", "2a", 0.9599, 0.0347, 0.1987], ["Ta", "2a", 0.5727, 0.2479, 0.2615], ["S", "2a", 0.4624, 0.2341, 0.3892], ["S", "2a", 0.4212, 0.0115, 0.1198], ["S", "2a", 0.443, 0.4931, 0.6381], ["S", "2a", 0.8188, 0.273, 0.0325], ["S", "2a", 0.9391, 0.2471, 0.3629], ["S", "2a", 1.0669, 0.2691, 0.7964]], "relaxed_in": "r²SCAN", "before_relaxation": {"source": "a measured one from the Crystallography Open Database", "space_group": "Pc", "cell": {"a": 7.453, "b": 7.403, "c": 12.902, "beta": 125.22}, "sites": [["Ag", "2a", 0, 0.011, 0], ["Ag", "2a", 0.008, 0.426, 0.926], ["Ag", "2a", 0.223, 0.474, 0.725], ["Ag", "2a", 0.379, 0.147, 0.887], ["Ag", "2a", 0.601, 0.209, 0.764], ["Ag", "2a", 0.737, 0.381, 0.527], ["Ag", "2a", 0.903, 0.067, 0.185], ["Ta", "2a", 0.526, 0.246, 0.235], ["S", "2a", 0.343, 0.25, 0.336], ["S", "2a", 0.393, 0.003, 0.082], ["S", "2a", 0.432, 0.498, 0.601], ["S", "2a", 0.766, 0.26, 0.005], ["S", "2a", 0.903, 0.25, 0.369], ["S", "2a", 0.996, 0.24, 0.745]]}}, "notes_on_the_results": {"notes": ["DFT reaches this structure both by itself and after a learned potential has taken the relaxation's first steps. No distortion of lower symmetry was looked for, except any that an order of spins or orbitals brings, so the crystal may be unstable against one.", "The crystal's relaxation moved far from the starting structure.", "Through its 3 to 4 S, each Ag shares an edge with 0 to 1 Ta, and corners with 8 to 13 Ag (Ag–S–Ag 69 to 151°) and 0 to 2 Ta. Through its 4 S, Ta shares an edge with 1 Ag, and corners with 10 Ag.", "Learned potentials relaxed some other structures of this formula and put them higher, and DFT didn't calculate them, so one may still be lower.", "No moments survive from a start with parallel spins.", "The band gap is direct, at Γ. The valence bands are as high at a point near k = (0, 0, 0.22), to within 0.01 eV. Here k is in the reciprocal axes of the conventional cell."]}, "run_times": {"relaxation_and_ground_state": ["The learned potential PET-MAD, first guess at the structure, which DFT may not use (28 atoms): 17 s on 4 vCPUs (AMD EPYC).", "r²SCAN single point, 3 runs (28 atoms): from 25 s (18 k-points, spin-polarised) to 46 s (72 k-points) on 16 vCPUs (AMD EPYC), summing to 98 s.", "r²SCAN single point (28 atoms, 12 k-points): 34 s on 4 vCPUs (AMD EPYC).", "r²SCAN relaxation, 2 runs (28 atoms, 18 k-points): 42 s (9 steps) and 46 s (12 steps) on 16 vCPUs (AMD EPYC).", "r²SCAN single point with band energies, 2 runs (28 atoms, 18 k-points): 23 s (bands at 15 k-points) and 49 s (bands at 54 k-points) on 16 vCPUs (AMD EPYC).", "r²SCAN+SOC single point with band energies (28 atoms, 12 k-points, bands at 14 k-points): 1.7 min on 16 vCPUs (AMD EPYC).", "Together these used 1.7 vCPU-hours."]}}